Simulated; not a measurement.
{"formula": "Na2InAlS4", "space_group": "I-4", "property": "relaxed structure and formation energy", "method": {"name": "r²SCAN+rVV10", "program": "dft"}, "notes": ["A learned potential took the relaxation's first steps, and DFT finished it. No distortion of lower symmetry was looked for, except any that an order of spins or orbitals brings, so the crystal may be unstable against one.", "The hull is built from a list of measured and predicted phases of these elements, in the same method. Most of those were relaxed by a learned potential and then loosely by DFT, which in a few left the potential's cell as it was.", "A label such as Na1 counts that element's sites, in the structure's order.", "The formation energy is relative to bcc Na, fcc In, fcc Al and orthorhombic S₈.", "Our list of phases has no other structure of this formula, so none was compared.", "The gap in r²SCAN+rVV10 is typically 20 to 30% too narrow, by our tests."], "values": {"formation_energy_eV_per_atom": -1.234, "energy_above_hull_meV_per_atom": 36, "cohesive_energy_eV_per_atom": 3.85, "band_gap_eV": 3.21, "gap_is_direct": true, "least_direct_gap_eV": 3.21, "density_g_per_cm3": 2.75, "volume_Å3_per_atom": 23.88, "magnetic_order": "none", "dimensions_of_bonding": 3, "is_polar": false, "nearest_neighbours_Å": {"Al–S": 2.25, "In–S": 2.46, "Na–S": 2.74}, "neighbours": {"Na1": "4 S at 2.74 Å [NaS₄ tetrahedron, angles 102 to 126°]", "Na2": "4 S at 2.79 Å [NaS₄, with angles of 99 and 134°]", "In": "4 S at 2.46 Å [InS₄ tetrahedron, angles 104 to 120°]", "Al": "4 S at 2.25 Å [AlS₄ tetrahedron, angles 104 to 122°]", "S": "1 Al at 2.25 Å, 1 In at 2.46 Å and 2 Na at 2.74 and 2.79 Å"}, "shortest_distances_of_other_pairs_Å": {"Na–Na": 3.96, "Na–In": 3.96, "Na–Al": 3.96, "In–Al": 3.96}, "lowest_mixture_of_other_formulas": [{"formula": "NaAlS2", "space_group": "C2/c", "share_of_atoms": 0.5, "formation_energy_eV_per_atom": -1.419, "structure_is_from": "our own calculations"}, {"formula": "NaInS2", "space_group": "R-3m", "share_of_atoms": 0.5, "formation_energy_eV_per_atom": -1.121, "structure_is_from": "the Materials Project"}], "energy_above_that_mixture_meV_per_atom": 36}, "structure": {"cell": {"a": 6.412, "c": 9.293}, "sites": [["Na", "2a", 0, 0, 0], ["Na", "2c", 0, 0.5, 0.25], ["In", "2b", 0, 0, 0.5], ["Al", "2d", 0, 0.5, 0.75], ["S", "8g", 0.1995, 0.266, 0.6326]], "relaxed_in": "r²SCAN+rVV10", "before_relaxation": {"source": "a calculated one, made by putting other elements into a structure from the Materials Project or the Crystallography Open Database and relaxing it with the learned potential PET-OMat", "space_group": "I-4", "cell": {"a": 6.36, "c": 10.005}, "sites": [["Na", "2a", 0, 0, 0], ["Na", "2c", 0, 0.5, 0.25], ["In", "2b", 0, 0, 0.5], ["Al", "2d", 0, 0.5, 0.75], ["S", "8g", 0.1975, 0.2659, 0.633]]}}, "notes_on_the_results": {"notes": ["Through its 4 S, each Na shares corners with 4 Na (Na–S–Na 91°), 4 In and 4 Al. Through its 4 S, In shares corners with 8 Na and 4 Al. Through its 4 S, Al shares corners with 8 Na and 4 In.", "No moments survive from a start with parallel spins.", "The band gap is direct, at Γ."], "on_the_method": {"known_error": "On compounds with a large volume per atom in our tests, it missed measured formation enthalpies by 0.06 eV per atom and volumes by 1.7% on average. Its competing phases and elements may have used any of our builds. Put on one zero, their energies agreed within 0.13 meV per atom in nine of ten, but about one magnetic run in fifty ended in another state."}}, "run_times": {"relaxation_and_ground_state": ["The learned potential PET-MAD, first guess at the structure, which DFT may not use (8 atoms): 11 s on 4 vCPUs (AMD EPYC).", "r²SCAN+rVV10 single point (8 atoms, 4×4×4 k-mesh, spin-polarised): 7 s on 16 vCPUs (AMD EPYC).", "r²SCAN+rVV10 single point (8 atoms, 6×6×6 k-mesh): 17 s on 4 vCPUs (Intel Xeon Platinum 8488C).", "r²SCAN+rVV10 relaxation (8 atoms, 4×4×4 k-mesh, 6 steps): 16 s on 4 vCPUs (Intel Xeon Platinum 8488C).", "r²SCAN+rVV10 single point with band energies, 2 runs (8 atoms, 4×4×4 k-mesh): 4 s (bands at 3 k-points) and 11 s (bands at 62 k-points) on 4 vCPUs.", "Together these used 5.8 vCPU-minutes."]}}